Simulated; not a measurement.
{"film": "amorphous Sc₂O₃", "guest": "Ge", "charge": "+2", "method": "Plane-wave PAW DFT in our DFT code, at Γ, in fixed periodic cells with one added atom of the guest. Many starts were proposed by a learned potential, and r²SCAN found every structure here, with a cutoff of 330 eV, coarse grids and a held total spin. Energies are single points at those structures, with a free spin and the program's search for lower electronic states, in r²SCAN, r²SCAN+rVV10 and PBEsol at 570 eV, and in HSE06 and DD-PBE0 at 510 eV. (The cutoffs are smooth, and the program's warnings quote their upper ends, 10% higher.) Another method may prefer another site, spin or path than r²SCAN's. DD-PBE0 is PBE0 with 1/ε∞ of exact exchange, here 0.23. A full shell with a wide gap was tested for a magnetic state only in r²SCAN. There is no spin–orbit coupling, and no thermal or zero-point term. A cell's highest filled and lowest empty Kohn–Sham levels are given where they lie at the guest, shifted for its images, which can put them outside the gap.", "cells": "The film is modelled by 6 periodic cells, with no surface, which were chosen from 11 for a low energy and a wide gap. First the learned potential PET-MAD-S 1.6 quenched them from the melt at a median rate of about 300 K/ps, with springs to keep hot anions from pairing. r²SCAN, in an earlier build of our DFT code, then aged each by keeping whichever of over 100 local disturbances lowered it, and r²SCAN+rVV10 relaxed it to zero stress. This record uses 2 of them.", "check_against_measurements": "This film and charge haven't been checked. In the method's main check, which it missed, singly charged ions' barriers in SiO₂ and As₂Se₃ were about a quarter too low. Six looser comparisons were from 56% too low to 31% too high, and four disputed or doubtful measurements were missed by factors of 2 to 9.", "known_errors": "Cells' barriers scatter by a median 21% of their mean. A missed chain leaves a barrier too high, and a missed site too low. Searched twice as hard from another seed, 11 barriers under 2.8 eV moved by a mean of 7% (37% at worst). Higher ones are usually too high: 11 moved by a mean of 12% (39% at worst), mostly downwards. The RPA, at r²SCAN's structures, differed from 113 full shells' barriers by a mean of 4%, and VASP's r²SCAN from 14 barriers by 1%. In cells four times as large, 9 barriers at charge +1 moved by a mean of 1.4%, and 3 other saddles weren't found again. Real films have rarer and deeper traps, and other defects, than a few small cells do.", "film_alone": {"atoms_in_a_cell": {"O": 63, "Sc": 42}, "density_g_per_cm3": 3.88, "r²SCAN_permittivity_at_Γ_as_a_median_of_three_cells": {"static": 20.17, "optical": 4.29}, "gap_at_Γ_eV": {"r²SCAN": 4.35, "r²SCAN+rVV10": 4.34, "PBEsol": 3.83, "HSE06": 5.58, "DD-PBE0": 6.14}}, "definitions": "A cell's barrier is the highest top on the lowest chain of hops found that takes the guest from its lowest site to a site at least 10 Å away, and counts from the lowest site. The search, in r²SCAN, pulled the guest from the low sites in many directions, ran elastic bands between some of them, converged the saddles that mattered, and relaxed to both sides of each. The other methods were run only at the first site and r²SCAN's one or two highest tops, so they can miss their own highest. It's that atom's own barrier, with no field and no other defect. The charge is the whole cell's, and the barrier has no correction for its images. The film's strain energy is that of its atoms as they stand, with the guest taken away, over the untouched film. Its lasting change compares the last site with the first, each emptied and relaxed. Two of the film's atoms count as bonded up to 0.33 Å over their covalent radii's sum, unless both are Si, Ge, B or P and they share two or more N, O or C neighbours. A bond is listed as broken or made only if their distance also changes by over 0.5 Å, and a metal's contacts with metals, Si or Ge aren't listed.", "this_charge's_mean_energy_over_the_stablest_at_mid-gap_eV": {"r²SCAN": 0.01, "HSE06": 0.23}, "methods_spread_percent_of_r²SCAN's": 11, "methods_agree_on_the_cells'_order": true, "by_cell": {"cell 1": {"search": "7 paths that a learned potential proposed, 401 pulls and 12 bands met 235 sites and 63 converged saddles, in 18,024 force calls, of which the last 2,032 gained little or nothing.", "r²SCAN": {"lowest_site": {"film's_bonds_changed": {"broken": {"Sc–O": 26}, "made": {"Sc–O": 25}}, "neighbours_Å": "O 1.83, O 1.87, O 1.89, Sc 2.75", "guest's_Bader_charge_e": 1.24, "cell's_moment_μB": 0, "highest_filled_level": {"over_the_film's_valence_edge_eV": -0.09, "share_on_the_guest": 0.27}, "film's_strain_energy_eV": 2.51, "atoms_within_3.6_Å_of_the_guest_xyz": "O -0.08 1.11 1.45; O -1.12 -1.19 0.90; O 1.61 -0.77 0.60; Sc -0.97 0.99 -2.38; O -2.18 1.65 -0.62; Sc 1.92 1.24 1.63; Sc 1.58 -1.85 -1.49; Sc -1.86 -2.07 -0.83; O 0.13 -2.91 -0.50; O -1.41 -1.00 -2.42; Sc -1.42 -0.07 2.63; Sc 0.59 -2.56 1.54; Sc -1.41 2.68 1.01; O 2.26 -0.13 -2.47; O 0.44 2.55 -2.44; O 2.94 2.06 0.16"}, "highest_top": {"distance_from_the_lowest_site_Å": 8.7, "film's_bonds_changed_since_then": {"broken": {"Sc–O": 20}, "made": {"Sc–O": 23}}, "neighbours_Å": "O 1.82, O 1.92, O 2.27, Sc 2.54", "guest's_Bader_charge_e": 1.3, "cell's_moment_μB": 0, "highest_filled_level": {"over_the_film's_valence_edge_eV": 0.55, "share_on_the_guest": 0.27}, "film's_strain_energy_eV": 3.79, "atoms_within_3.6_Å_of_the_guest_xyz": "O -0.67 1.54 0.71; O 1.83 0.43 -0.36; O 0.79 -1.88 1.00; Sc -1.17 -2.26 -0.14; O 0.10 -1.88 -1.74; O 0.26 1.27 -2.24; Sc 1.29 2.44 -0.92; O 1.41 0.52 2.52; Sc 1.34 -0.39 -2.59; Sc 2.58 -0.79 1.30; O -2.69 -1.02 -0.91; Sc 0.60 2.33 2.16; Sc -2.23 0.96 2.30; Sc -1.87 3.06 -0.13"}, "hops": [{"top_eV": 2.29, "neighbours_at_the_top_Å": "O 1.81, O 1.81, O 2.12, Sc 2.51", "next_site_eV": 1.22, "neighbours_there_Å": "O 1.78, O 1.79, O 2.10, Sc 2.58", "guest_moves_Å": 2.6, "film's_largest_move_Å": 2.1, "lesser_sites_passed": 4}, {"top_eV": 2.79, "top_is": "the highest point of a pull or a band, as no saddle converged", "neighbours_at_the_top_Å": "O 1.79, O 1.87, O 1.88, O 2.23, Sc 2.73", "next_site_eV": 1.23, "neighbours_there_Å": "O 1.81, O 1.85, O 1.93, Sc 2.67", "guest_moves_Å": 1.0, "film's_largest_move_Å": 0.8, "lesser_sites_passed": 1}, {"top_eV": 2.41, "top_is": "the highest point of a pull or a band, as no saddle converged", "neighbours_at_the_top_Å": "O 1.79, O 1.87, Sc 2.72, Sc 2.87", "next_site_eV": 0.8, "neighbours_there_Å": "O 1.83, O 1.88, O 1.91, Sc 2.76", "guest_moves_Å": 1.5, "film's_largest_move_Å": 1.1}, {"top_eV": 2.39, "top_is": "the highest point of a pull or a band, as no saddle converged", "neighbours_at_the_top_Å": "O 1.83, O 1.88, O 2.41, Sc 2.79", "next_site_eV": 0.43, "neighbours_there_Å": "O 1.82, O 1.87, O 1.92, Sc 2.80", "guest_moves_Å": 2.3, "film's_largest_move_Å": 1.8, "lesser_sites_passed": 4}, {"top_eV": 3.11, "neighbours_at_the_top_Å": "O 1.77, O 1.84, O 2.44, Sc 2.70", "next_site_eV": 0.14, "neighbours_there_Å": "O 1.82, O 1.85, O 1.86, Sc 2.77, Sc 3.26", "guest_moves_Å": 3.7, "film's_largest_move_Å": 2.2, "lesser_sites_passed": 3}, {"top_eV": 3.22, "neighbours_at_the_top_Å": "O 1.82, O 1.92, O 2.27, Sc 2.54", "next_site_eV": 1.96, "neighbours_there_Å": "O 1.87, O 1.87, O 1.92, Sc 2.96, Sc 3.09", "guest_moves_Å": 3.8, "film's_largest_move_Å": 1.2, "lesser_sites_passed": 4}], "film's_bonds_changed_at_the_end": {"broken": {"Sc–O": 19}, "made": {"Sc–O": 23}}, "lasting_change_in_the_film_eV": 1.37}}, "cell 2": {"search": "7 paths that a learned potential proposed, 227 pulls and 7 bands met 123 sites and 33 converged saddles, in 8,645 force calls, of which the last 4,587 gained little or nothing.", "r²SCAN": {"lowest_site": {"film's_bonds_changed": {"broken": {"Sc–O": 5}, "made": {"Sc–O": 7}}, "neighbours_Å": "O 1.78, O 1.79, O 1.99, Sc 2.67, Sc 3.02", "guest's_Bader_charge_e": 1.25, "cell's_moment_μB": 0, "highest_filled_level": {"over_the_film's_valence_edge_eV": 0.37, "share_on_the_guest": 0.31}, "film's_strain_energy_eV": 4.97, "atoms_within_3.6_Å_of_the_guest_xyz": "O -1.58 -0.26 -0.79; O -0.44 0.49 1.66; O 0.70 -1.72 0.71; Sc 2.05 -1.39 -1.01; Sc 1.19 1.90 1.94; Sc 1.53 1.79 -1.89; Sc -0.61 -1.66 2.48; O 1.93 0.00 -2.47; Sc -3.10 0.53 0.50; O -2.56 -1.12 1.59; O 2.27 2.35 -0.08; O -0.18 3.17 0.99; O -0.30 2.53 -2.25; O 0.82 -3.03 -1.62"}, "highest_top": {"distance_from_the_lowest_site_Å": 4.6, "film's_bonds_changed_since_then": {"broken": {"Sc–O": 10}, "made": {"Sc–O": 8}}, "neighbours_Å": "O 1.80, O 1.83, Sc 2.92", "guest's_Bader_charge_e": 1.2, "cell's_moment_μB": 0, "lowest_empty_level": {"over_the_film's_valence_edge_eV": 2.83, "share_on_the_guest": 0.38}, "film's_strain_energy_eV": 4.46, "atoms_within_3.6_Å_of_the_guest_xyz": "O 1.31 1.10 -0.54; O -1.33 1.26 0.03; O 0.15 -2.60 0.54; Sc 0.29 2.75 0.39; Sc 2.08 -0.34 -1.88; Sc -2.78 -0.23 -0.71; O 0.39 -0.58 2.80; Sc -0.93 -1.87 2.04; O 0.48 -1.43 -2.63; O -2.55 -1.60 0.80; Sc -0.41 -2.86 -1.33; O -2.07 0.44 2.56; O 2.87 -1.69 -0.45; O -2.19 -1.80 -1.92; O -0.82 1.15 -3.19"}, "hops": [{"top_eV": 2.02, "neighbours_at_the_top_Å": "O 1.75, O 2.42", "next_site_eV": 1.68, "neighbours_there_Å": "O 1.82, O 1.92, O 2.23", "guest_moves_Å": 3.1, "film's_largest_move_Å": 2.2, "lesser_sites_passed": 4}, {"top_eV": 1.98, "neighbours_at_the_top_Å": "O 1.87, O 1.92, O 2.17, Sc 3.13", "next_site_eV": 0.77, "neighbours_there_Å": "O 1.87, O 1.88, O 2.12, O 2.40, Sc 2.79", "guest_moves_Å": 1.3, "film's_largest_move_Å": 1.3}, {"top_eV": 3.1, "neighbours_at_the_top_Å": "O 1.80, O 1.83, Sc 2.92", "next_site_eV": 1.23, "neighbours_there_Å": "O 1.81, O 1.82, O 1.84, Sc 2.60, Sc 2.72", "guest_moves_Å": 3.4, "film's_largest_move_Å": 1.8}, {"top_eV": 2.35, "neighbours_at_the_top_Å": "O 1.77, O 1.81, Sc 2.81, Sc 2.82", "next_site_eV": 0.81, "neighbours_there_Å": "O 1.86, O 1.89, O 1.97, Sc 2.89", "guest_moves_Å": 1.6, "film's_largest_move_Å": 2.0, "lesser_sites_passed": 3}, {"top_eV": 1.94, "neighbours_at_the_top_Å": "O 1.85, O 1.91, O 2.10, O 2.29, Sc 2.78", "next_site_eV": 1.47, "neighbours_there_Å": "O 1.85, O 1.89, O 1.96, O 2.45, Sc 2.74", "guest_moves_Å": 2.7, "film's_largest_move_Å": 1.9, "lesser_sites_passed": 5}, {"top_eV": 2.36, "neighbours_at_the_top_Å": "O 1.86, O 1.94, O 2.17, O 2.19, Sc 2.49, Sc 2.62", "next_site_eV": 1.19, "neighbours_there_Å": "O 1.85, O 1.91, O 1.95, O 2.34, Sc 2.82, Sc 3.19", "guest_moves_Å": 2.9, "film's_largest_move_Å": 0.7, "lesser_sites_passed": 4}], "film's_bonds_changed_at_the_end": {"broken": {"Sc–O": 7}, "made": {"Sc–O": 5}}, "lasting_change_in_the_film_eV": -1.01}}}, "doubts": ["Some of these results are doubtful; see the notes after them."], "notes_on_the_results": {"doubts": ["In cell 1 the guest leaves the film damaged, so a lower way probably exists, which may be a collective one."]}, "run_times": ["further relaxations at one charge, in r²SCAN at the searches' cutoff, in our DFT code, 2 runs (106 atoms): 59 to 60 s each on one H100.", "a stretch of the search for hops, in r²SCAN at the searches' cutoff, in our DFT code, 5 runs (106 atoms): 295 to 869 s each on one H100.", "searches for saddles and their ends with a learned potential, and not DFT, 4 runs (106 atoms): 366 to 530 s each on one shared H100.", "saddles from proposed paths, in r²SCAN at the searches' cutoff, in our DFT code, 2 runs (106 atoms): 111 to 128 s each on one H100.", "bands that could complete a lower chain, in r²SCAN at the searches' cutoff, in our DFT code (106 atoms): 31 s on one H100.", "single points in r²SCAN, with the search for lower states, in our DFT code, 8 runs (105 to 106 atoms): 179 to 613 s each on 8 vCPUs (AMD EPYC 9755).", "single points in r²SCAN, then r²SCAN+rVV10, then PBEsol, with the search for lower states, in our DFT code, 5 runs (106 atoms): 138 to 265 s each on 8 vCPUs (AMD EPYC 9755).", "single points in HSE06, then DD-PBE0, with the search for lower states, in our DFT code, 5 runs (106 atoms): 15 to 16 s each on one H100.", "relaxations of the film with the guest taken out, in r²SCAN at the searches' cutoff, in our DFT code, 2 runs (105 atoms): 198 to 411 s each on 4 vCPUs (AMD EPYC 9755)."]}